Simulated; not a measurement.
{"formula": "Na2TiGeO5", "space_group": "P4/nmm", "property": "infrared spectrum", "method": {"name": "r²SCAN, from the harmonic vibrations at Γ and the Born charges", "program": "dft", "known_error": "In our tests of r²SCAN on 200 measured infrared and Raman lines of 41 crystals, half of the frequencies were within 1.6% and nine in ten within 7%, soft ones worst, but no intensity was compared with a measurement."}, "notes": ["By symmetry, the optical modes are 4A1g + 3B1g + B2g + 6Eg, seen in Raman spectra alone; 6A2u + 8Eu, seen in infrared spectra alone; and 2A1u + A2g + 3B1u + 3B2u, seen in neither.", "Only a few kinds of bond are examined in naming a mode's motion, so it may also stretch others.", "The lines are at their harmonic, transverse frequencies. Stability away from Γ wasn't calculated. Intensities are areas, averaged over directions and for a mole of the formula as it's written. A relative one has the largest as 100, and is null where symmetry forbids the line. Brackets give the direction of the field that is absorbed. Only the main shares of the kinetic energy are given.", "The remaining notes are on the crystal's structure and ground state.", "In a wide-gap oxide of Ti, V, Nb, Ta, Mo or W, the gap in r²SCAN is typically 0 to 15% below the measured edge of absorption, by our tests."], "caution": "Some of these results are doubtful; see the notes after them.", "values": {"infrared_active_lines": 14, "strongest_line_cm-1": 729, "its_intensity_km_per_mol": 1959, "total_intensity_km_per_mol": 5896, "highest_polar_longitudinal_frequency_cm-1": 927, "lines": [{"frequency_cm-1": 47, "symmetry": "B1u", "relative_intensity": null, "raman_active": false, "kinetic_energy": "Na 100%"}, {"frequency_cm-1": 84, "symmetry": "Eu (⊥ c)", "relative_intensity": 6, "raman_active": false, "kinetic_energy": "Na 84%"}, {"frequency_cm-1": 134, "symmetry": "Eg", "relative_intensity": null, "raman_active": true, "kinetic_energy": "Ti 41%, O 37%, Ge 22%"}, {"frequency_cm-1": 148, "symmetry": "B1g", "relative_intensity": null, "raman_active": true, "kinetic_energy": "Ge 67%, O 33%"}, {"frequency_cm-1": 148, "symmetry": "A1u", "relative_intensity": null, "raman_active": false, "kinetic_energy": "Na 82%, O 18%"}, {"frequency_cm-1": 149, "symmetry": "A2u (∥ c)", "relative_intensity": 5, "raman_active": false, "kinetic_energy": "Na 88%"}, {"frequency_cm-1": 183, "symmetry": "Eu (⊥ c)", "relative_intensity": 2, "raman_active": false, "kinetic_energy": "O 45%, Na 36%"}, {"frequency_cm-1": 191, "symmetry": "A2g", "relative_intensity": null, "raman_active": false, "kinetic_energy": "O 100%"}, {"frequency_cm-1": 198, "symmetry": "Eg", "relative_intensity": null, "raman_active": true, "kinetic_energy": "O 53%, Ge 47%"}, {"frequency_cm-1": 207, "symmetry": "A1g", "relative_intensity": null, "raman_active": true, "kinetic_energy": "Ti 62%, O 38%"}, {"frequency_cm-1": 218, "symmetry": "Eu (⊥ c)", "relative_intensity": 2, "raman_active": false, "kinetic_energy": "Na 56%, O 22%, Ge 18%"}, {"frequency_cm-1": 249, "symmetry": "B1u", "relative_intensity": null, "raman_active": false, "kinetic_energy": "Na 82%, O 18%"}, {"frequency_cm-1": 251, "symmetry": "A2u (∥ c)", "relative_intensity": 0, "raman_active": false, "kinetic_energy": "Ge 43%, Ti 35%, O 17%"}, {"frequency_cm-1": 253, "symmetry": "Eg", "relative_intensity": null, "raman_active": true, "kinetic_energy": "O 94%"}, {"frequency_cm-1": 255, "symmetry": "B2u", "relative_intensity": null, "raman_active": false, "kinetic_energy": "Na 99%"}, {"frequency_cm-1": 262, "symmetry": "Eu (⊥ c)", "relative_intensity": 5, "raman_active": false, "kinetic_energy": "Na 58%, O 38%"}, {"frequency_cm-1": 322, "symmetry": "A1u", "relative_intensity": null, "raman_active": false, "kinetic_energy": "O 82%, Na 18%"}, {"frequency_cm-1": 327, "symmetry": "A2u (∥ c)", "relative_intensity": 6, "raman_active": false, "kinetic_energy": "Na 87%"}, {"frequency_cm-1": 343, "symmetry": "Eu (⊥ c)", "relative_intensity": 13, "raman_active": false, "kinetic_energy": "O 72%"}, {"frequency_cm-1": 349, "symmetry": "Eu (⊥ c)", "relative_intensity": 99, "raman_active": false, "kinetic_energy": "O 63%, Na 28%"}, {"frequency_cm-1": 386, "symmetry": "Eg", "relative_intensity": null, "raman_active": true, "kinetic_energy": "O 86%", "motion": "stretches Ti–O"}, {"frequency_cm-1": 397, "symmetry": "B1u", "relative_intensity": null, "raman_active": false, "kinetic_energy": "O 82%, Na 18%"}, {"frequency_cm-1": 420, "symmetry": "Eu (⊥ c)", "relative_intensity": 17, "raman_active": false, "kinetic_energy": "Ti 45%, O 31%, Ge 19%", "motion": "stretches Ti–O"}, {"frequency_cm-1": 425, "symmetry": "B2u", "relative_intensity": null, "raman_active": false, "kinetic_energy": "O 100%"}, {"frequency_cm-1": 443, "symmetry": "B2g", "relative_intensity": null, "raman_active": true, "kinetic_energy": "O 100%"}, {"frequency_cm-1": 451, "symmetry": "B1g", "relative_intensity": null, "raman_active": true, "kinetic_energy": "O 83%, Ge 17%"}, {"frequency_cm-1": 461, "symmetry": "Eg", "relative_intensity": null, "raman_active": true, "kinetic_energy": "O 46%, Ti 41%"}, {"frequency_cm-1": 506, "symmetry": "A1g", "relative_intensity": null, "raman_active": true, "kinetic_energy": "O 89%"}, {"frequency_cm-1": 521, "symmetry": "A2u (∥ c)", "relative_intensity": 13, "raman_active": false, "kinetic_energy": "O 78%"}, {"frequency_cm-1": 686, "symmetry": "B1g", "relative_intensity": null, "raman_active": true, "kinetic_energy": "O 84%, Ge 16%", "motion": "stretches Ge–O"}, {"frequency_cm-1": 729, "symmetry": "Eu (⊥ c)", "relative_intensity": 100, "raman_active": false, "kinetic_energy": "O 85%, Ge 15%", "motion": "stretches Ge–O"}, {"frequency_cm-1": 730, "symmetry": "Eg", "relative_intensity": null, "raman_active": true, "kinetic_energy": "O 84%, Ge 16%", "motion": "stretches Ge–O"}, {"frequency_cm-1": 793, "symmetry": "B2u", "relative_intensity": null, "raman_active": false, "kinetic_energy": "O 99%", "motion": "stretches Ge–O"}, {"frequency_cm-1": 806, "symmetry": "A2u (∥ c)", "relative_intensity": 3, "raman_active": false, "kinetic_energy": "O 82%", "motion": "stretches Ti–O and Ge–O"}, {"frequency_cm-1": 820, "symmetry": "A1g", "relative_intensity": null, "raman_active": true, "kinetic_energy": "O 89%", "motion": "stretches Ti–O and Ge–O"}, {"frequency_cm-1": 850, "symmetry": "A1g", "relative_intensity": null, "raman_active": true, "kinetic_energy": "O 84%, Ti 16%", "motion": "stretches Ti–O"}, {"frequency_cm-1": 868, "symmetry": "A2u (∥ c)", "relative_intensity": 29, "raman_active": false, "kinetic_energy": "O 79%, Ti 16%", "motion": "stretches Ti–O"}]}, "structure": {"origin_choice": 2, "cell": {"a": 6.643, "c": 5.139}, "sites": [["Na", "4d", 0, 0, 0], ["Ti", "2c", 0.25, 0.25, 0.4272], ["Ge", "2b", 0.75, 0.25, 0.5], ["O", "2c", 0.25, 0.25, 0.7591], ["O", "8i", 0.25, 0.534, 0.3047]], "relaxed_in": "r²SCAN", "starting_structure": "a measured one from the Crystallography Open Database"}, "ground_state": {"method": "r²SCAN", "program": "dft", "energy_above_hull_meV_per_atom": 0, "magnetic_order": "none"}, "notes_on_the_results": {"notes": ["The second strongest line, at 349 cm⁻¹, is 99% as strong as the strongest, so a small error could make them change places.", "The Born charges, as means over directions and each element's atoms, are 1.10 for Na, 3.93 for Ti, 3.32 for Ge and −1.89 for O. A line's dipole needn't follow from the mean Born charges, since their principal values run from 2.69 to 4.55 for Ti, from 1.96 to 4.00 for Ge and from −3.39 to −1.02 for O."]}, "run_times": {"this_property": ["r²SCAN DFPT Γ-point phonons, permittivity and Born charges with their ground state (18 atoms, 48 k-points, further k-points of its own for the field's response): 1.7 min on 4 vCPUs (Intel Xeon)."]}}